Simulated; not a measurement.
{"formula": "Cd3BeTe4", "space_group": "P-43m", "property": "refractive index and optical absorption", "method": {"name": "r²SCAN with spin–orbit coupling, by independent particles, with the shift that would give HSE06's gap without the coupling, and without excitons, local fields or phonons", "program": "dft", "known_error": "In our tests it missed 15 measured gaps of compounds of Tl, Pb or Bi by 0.4 eV on average, mostly too low, and eight refractive indices were 4% too high."}, "notes": ["Each transition is smeared by 0.1 eV, which limits how well an onset is placed.", "The onsets share the error of HSE06's gap. In our tests on 150 semiconductors to which it gave 1 to 4 eV, HSE06 missed the measured gap by 0.3 eV on average, and was up to about 1 eV too narrow in ionic ones.", "The remaining notes are on the crystal's structure and ground state.", "The gap in r²SCAN+rVV10 is typically 20 to 30% too narrow, by our tests.", "With spin–orbit coupling a gap in r²SCAN+rVV10 is usually too narrow, so it needn't be nearer the real one than the gap without."], "caution": "Some of these results are doubtful; see the notes after them.", "structure": {"cell": {"a": 6.294}, "sites": [["Cd", "3c", 0, 0.5, 0.5], ["Be", "1a", 0, 0, 0], ["Te", "4e", 0.2278, 0.2278, 0.2278]], "relaxed_in": "r²SCAN+rVV10", "starting_structure": "a calculated one, made by putting other elements into a structure from the Materials Project or the Crystallography Open Database and relaxing it with the learned potential PET-OMat"}, "values": {"refractive_index_at_long_wavelengths": 2.69, "electronic_permittivity": 7.21, "refractive_index_at_589_nm": 3.02, "abbe_number": null, "onset_of_direct_absorption_at_1_per_μm_eV": 1.9, "onset_above_band_gap_eV": 0.06, "onset_of_direct_absorption_at_10_per_μm_eV": 2.94, "direct_absorption_at_589_nm_per_μm": 2.3, "efficiency_of_an_ideal_solar_cell_0.5_μm_thick_by_direct_absorption_percent": 23.6}, "ground_state": {"method": "r²SCAN+rVV10", "program": "dft", "energy_above_hull_meV_per_atom": 30, "magnetic_order": "none"}, "notes_on_the_results": {"notes": ["Every transition is moved up by 0.35 eV, which without the coupling would make the least direct gap 2.10 eV, as in HSE06. The coupling narrows r²SCAN's least direct gap by 0.26 eV, to 1.49 eV, which the shift makes 1.84 eV. It narrows r²SCAN's band gap by 0.26 eV, and the same change turns the 2.10 eV in HSE06 into 1.84 eV.", "Up to 9 eV, the mean ε₂, smoothed, has a peak of 15 at 4.9 eV.", "Light of 589 nm lies above the direct gap, so the index there is the real part of a complex one, which we haven't tested and which can change fast with the wavelength. The index rises by 0.1692 from 656 to 486 nm, for an Abbe number of 12.0, which doesn't count, since the crystal absorbs at or near those wavelengths.", "Sunlight (AM1.5G) offers 18.6 mA/cm² above the band gap of 1.84 eV, of which a film 500 nm thick on a mirror, with no reflection at its front, absorbs 16.7. With only the radiative loss of a perfect absorber with that gap, a film's efficiency would be 23.6%.", "Without the coupling, by the same functional and shift, absorption would reach 1 per μm at 2.13 eV, which is 0.03 eV above its band gap of 2.10 eV; at 589 nm the absorption would be 0.53 per μm and the index 3.04; a film's efficiency would be 19.4%."]}, "run_times": {"this_property": ["r²SCAN single point, 2 runs (8 atoms): 6 s (54 k-points) and 12 s (256 k-points) on 4 vCPUs (AMD EPYC).", "r²SCAN single point with band energies, 2 runs (8 atoms, 54 k-points): 6 s (bands at 8 k-points) and 7 s (bands at 19 k-points) on 4 vCPUs (AMD EPYC).", "HSE06 single point with band energies (8 atoms, 54 k-points, bands at 2 k-points): 27 s on 16 vCPUs (AMD EPYC).", "r²SCAN+SOC single point with band energies (8 atoms, 54 k-points, with a search for the band edges over many further k-points): 9 s on 16 vCPUs (AMD EPYC).", "r²SCAN+SOC single point with independent-particle optics (8 atoms, 54 k-points, 11,664-point k-mesh for the optics, 88 empty bands): 33 min on 16 vCPUs (AMD EPYC).", "r²SCAN single point with independent-particle optics (8 atoms, 54 k-points, 11,664-point k-mesh for the optics, 44 empty bands): 2.8 min on 16 vCPUs (AMD EPYC).", "r²SCAN single point with independent-particle optics (8 atoms, 5×5×5 k-mesh, 44 empty bands): 62 s on 4 vCPUs (AMD EPYC).", "Together these used 9.9 vCPU-hours."]}}